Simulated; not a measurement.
{"formula": "K2Sc2As2O", "space_group": "I4/mmm", "property": "band gap", "method": {"name": "HSE06, without phonons or spin–orbit coupling, but for the values that name the coupling", "program": "dft", "known_error": "In our tests on 27 semiconductors to which it gave under 1 eV, HSE06 missed the measured gap by 0.2 eV on average."}, "notes": ["HSE06's band edges were sought on its k-mesh, at points where the ground state's bands lie at or near their edges, and where its own levels pointed to a narrower gap. So a place that symmetry doesn't fix is usually taken from those bands, and is only rough.", "The change that spin–orbit coupling makes to the gap is from HSE06 made self-consistent with it.", "Coordinates of k are in the reciprocal axes of the conventional cell."], "values": {"band_gap_eV": 0.6, "gap_type": "indirect", "valence_top_at": "near k = (0.14, 0.14, 0)", "conduction_bottom_at": "Γ", "least_direct_gap_eV": 0.74, "least_direct_gap_at": "Γ", "band_gap_with_spin_orbit_eV": 0.59, "least_direct_gap_with_spin_orbit_eV": 0.68}, "structure": {"cell": {"a": 4.36, "c": 16.939}, "sites": [["K", "4e", 0, 0, 0.1795], ["Sc", "4c", 0, 0.5, 0], ["As", "4e", 0, 0, 0.3935], ["O", "2a", 0, 0, 0]], "relaxed_in": "r²SCAN", "starting_structure": "a calculated one from the Alexandria database"}, "ground_state": {"method": "r²SCAN", "program": "dft", "energy_above_hull_meV_per_atom": 3, "band_gap_eV": 0.12, "magnetic_order": "none"}, "notes_on_the_results": {"notes": ["At their nearest, the two edges' k-points lie 0.29 Å⁻¹ apart."]}, "run_times": {"this_property": ["HSE06 single point with band energies, 2 runs (7 atoms, 147 k-points): 12 s (bands at 3 k-points) and 16 s (bands at 1 k-point) on 16 vCPUs.", "r²SCAN+SOC single point with band energies (7 atoms, 64 k-points, with a search for the band edges over many further k-points): 10 s on 16 vCPUs (Intel Xeon).", "HSE06+SOC single point (7 atoms, 147 k-points): 2.2 min on 16 vCPUs (Intel Xeon).", "HSE06+SOC single point with band energies (7 atoms, 147 k-points, bands at 3 k-points): 5.1 min on 16 vCPUs (Intel Xeon).", "Together these used 2.1 vCPU-hours."]}}